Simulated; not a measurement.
{"formula": "K4Hf5O12", "space_group": "P-3m1", "property": "relaxed structure and formation energy", "method": {"name": "r²SCAN", "program": "dft", "known_error": "On oxides and halides in our tests, it missed measured formation enthalpies by 0.07 eV per atom and volumes by 1% on average. Its competing phases and elements may have used any of our builds. Put on one zero, their energies agreed within 0.13 meV per atom in nine of ten, but about one magnetic run in fifty ended in another state."}, "notes": ["A learned potential took the relaxation's first steps, and DFT finished it. No distortion of lower symmetry was looked for, except any that an order of spins or orbitals brings, so the crystal may be unstable against one.", "The values with spin–orbit coupling rest on a further run, with no atom moved. All the others leave it out.", "The hull is built from a list of measured and predicted phases of these elements, in the same method. Most of those were relaxed by a learned potential and then loosely by DFT, which in a few left the potential's cell as it was.", "In our tests the cohesive energies of 22 transition metals missed by 0.4 eV per atom on average, and a compound carries its elements' errors in proportion.", "A label such as K1 counts that element's sites, in the structure's order.", "The formation energy is relative to bcc K, hcp Hf and O₂ molecules.", "Our list of phases has no other structure of this formula, so none was compared.", "The gap in r²SCAN is typically 20 to 30% too narrow, by our tests."], "values": {"formation_energy_eV_per_atom": -3.237, "energy_above_hull_meV_per_atom": 0, "cohesive_energy_eV_per_atom": 6.54, "band_gap_eV": 3.8, "gap_is_direct": true, "least_direct_gap_eV": 3.8, "density_g_per_cm3": 6.85, "volume_Å3_per_atom": 14.32, "magnetic_order": "none", "formation_energy_with_spin_orbit_eV_per_atom": -3.234, "band_gap_with_spin_orbit_eV": 3.8, "least_direct_gap_with_spin_orbit_eV": 3.8, "dimensions_of_bonding": 3, "is_polar": false, "nearest_neighbours_Å": {"Hf–O": 1.95, "K–O": 2.66}, "neighbours": {"K1": "9 O (3 at 2.66 and 6 at 2.95 Å)", "K2": "12 O (6 at 2.89, 3 at 2.95 and 3 at 3.26 Å) [KO₁₂ cuboctahedron]", "Hf1": "6 O at 2.08 Å [HfO₆ octahedron]", "Hf2": "6 O (3 at 2.04 and 3 at 2.19 Å) [HfO₆ trigonal prism]", "Hf3": "6 O (3 at 1.95 and 3 at 2.29 Å) [HfO₆ octahedron, uneven bonds, angles 73 to 97°]", "O1": "2 Hf at 1.95 and 2.08 Å (173° apart) and 4 K (1 at 2.66, 2 at 2.89 and 1 at 2.95 Å)", "O2": "3 Hf (1 at 2.04, 1 at 2.19 and 1 at 2.29 Å) and 3 K (2 at 2.95 and 1 at 3.26 Å)"}, "shortest_distances_of_other_pairs_Å": {"Hf–Hf": 3.19, "K–Hf": 3.34, "K–K": 3.69}, "lowest_mixture_of_other_formulas": [{"formula": "K2Hf2O5", "space_group": "Pnna", "share_of_atoms": 0.857, "formation_energy_eV_per_atom": -3.118, "structure_is_from": "the Materials Project"}, {"formula": "HfO2", "space_group": "P2_1/c", "share_of_atoms": 0.143, "formation_energy_eV_per_atom": -3.802, "structure_is_from": "the Materials Project"}], "energy_above_that_mixture_meV_per_atom": -21}, "structure": {"cell": {"a": 5.786, "c": 10.372}, "sites": [["K", "2c", 0, 0, 0.3221], ["K", "2d", "1/3", "2/3", 0.1126], ["Hf", "1a", 0, 0, 0], ["Hf", "2d", "1/3", "2/3", 0.4762], ["Hf", "2d", "1/3", "2/3", 0.7835], ["O", "6i", 0.1651, 0.8349, 0.8787], ["O", "6i", 0.4904, 0.5096, 0.6227]], "relaxed_in": "r²SCAN", "before_relaxation": {"source": "a calculated one from the Materials Project", "space_group": "P-3m1", "cell": {"a": 5.766, "c": 10.324}, "sites": [["K", "2c", 0, 0, 0.323], ["K", "2d", "1/3", "2/3", 0.1131], ["Hf", "1a", 0, 0, 0], ["Hf", "2d", "1/3", "2/3", 0.4765], ["Hf", "2d", "1/3", "2/3", 0.7835], ["O", "6i", 0.165, 0.835, 0.8788], ["O", "6i", 0.4903, 0.5097, 0.6226]]}}, "notes_on_the_results": {"notes": ["Through its 6 O, Hf1 shares corners with 6 Hf (Hf–O–Hf 173°). Through its 6 O, Hf2 shares a face with 1 Hf, edges with 3 Hf, and corners with 3 Hf (Hf–O–Hf 163°). Through its 6 O, Hf3 shares a face with 1 Hf, and corners with 6 Hf (Hf–O–Hf 163 to 173°). That count leaves out K.", "The relaxed crystal is itself among the listed phases, one from the Materials Project, and the Materials Project or the COD lists a sample in its space group.", "No moments survive from a start with parallel spins.", "The band gap is direct, at Γ."]}, "run_times": {"relaxation_and_ground_state": ["r²SCAN single point, 3 runs (21 atoms): from 8 s (36 k-points) to 11 s (196 k-points) on 4 vCPUs, summing to 29 s.", "r²SCAN relaxation (21 atoms, 36 k-points, 5 steps): 11 s on 4 vCPUs (Intel Xeon 6975P-C).", "r²SCAN single point with band energies, 2 runs (21 atoms, 36 k-points): 17 s (bands at 4 k-points) and 19 s (bands at 46 k-points) on 4 vCPUs.", "r²SCAN+SOC single point with band energies (21 atoms, 36 k-points, bands at 8 k-points): 76 s on 4 vCPUs (Intel Xeon Platinum 8259CL).", "Together these used 10 vCPU-minutes."]}}